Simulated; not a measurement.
{"formula": "La2Zr2O7", "space_group": "C2/m", "property": "infrared spectrum", "method": {"name": "r²SCAN, from the harmonic vibrations at Γ and the Born charges", "program": "dft", "known_error": "In our tests of r²SCAN on 200 measured infrared and Raman lines of 41 crystals, half of the frequencies were within 1.6% and nine in ten within 7%, soft ones worst, but no intensity was compared with a measurement."}, "notes": ["By symmetry, the optical modes are 8Ag + 7Bg, seen in Raman spectra alone; and 6Au + 9Bu, seen in infrared spectra alone.", "Only a few kinds of bond are examined in naming a mode's motion, so it may also stretch others.", "The lines are at their harmonic, transverse frequencies. Stability away from Γ wasn't calculated. Intensities are areas, averaged over directions and for a mole of the formula as it's written. A relative one has the largest as 100, and is null where symmetry forbids the line. Brackets give the direction of the field that is absorbed. Only the main shares of the kinetic energy are given.", "The remaining notes are on the crystal's structure and ground state.", "The gap in r²SCAN is typically 20 to 30% too narrow, by our tests."], "structure": {"cell": {"a": 7.189, "b": 10.04, "c": 5.651, "beta": 100.51}, "sites": [["La", "4g", 0, 0.3072, 0], ["Zr", "4i", 0.2531, 0, 0.4023], ["O", "2c", 0, 0, 0.5], ["O", "4i", 0.4412, 0, 0.7195], ["O", "8j", 0.2327, 0.1642, 0.2057]], "relaxed_in": "r²SCAN", "starting_structure": "a calculated one from the Alexandria database"}, "values": {"infrared_active_lines": 15, "strongest_line_cm-1": 500, "its_intensity_km_per_mol": 2548, "total_intensity_km_per_mol": 12121, "highest_polar_longitudinal_frequency_cm-1": 832, "lines": [{"frequency_cm-1": 85, "symmetry": "Bg", "relative_intensity": null, "raman_active": true, "kinetic_energy": "O 51%, Zr 36%"}, {"frequency_cm-1": 103, "symmetry": "Bg", "relative_intensity": null, "raman_active": true, "kinetic_energy": "La 86%"}, {"frequency_cm-1": 122, "symmetry": "Bu (⊥ b)", "relative_intensity": 2, "raman_active": false, "kinetic_energy": "Zr 47%, La 38%, O 16%"}, {"frequency_cm-1": 132, "symmetry": "Ag", "relative_intensity": null, "raman_active": true, "kinetic_energy": "La 75%, Zr 16%"}, {"frequency_cm-1": 138, "symmetry": "Bu (⊥ b)", "relative_intensity": 5, "raman_active": false, "kinetic_energy": "O 68%, Zr 19%"}, {"frequency_cm-1": 139, "symmetry": "Au (∥ b)", "relative_intensity": 6, "raman_active": false, "kinetic_energy": "O 63%, La 27%"}, {"frequency_cm-1": 161, "symmetry": "Au (∥ b)", "relative_intensity": 0, "raman_active": false, "kinetic_energy": "O 97%"}, {"frequency_cm-1": 168, "symmetry": "Bg", "relative_intensity": null, "raman_active": true, "kinetic_energy": "La 71%, O 20%"}, {"frequency_cm-1": 205, "symmetry": "Ag", "relative_intensity": null, "raman_active": true, "kinetic_energy": "Zr 51%, O 32%, La 17%"}, {"frequency_cm-1": 210, "symmetry": "Bu (⊥ b)", "relative_intensity": 19, "raman_active": false, "kinetic_energy": "O 86%"}, {"frequency_cm-1": 224, "symmetry": "Au (∥ b)", "relative_intensity": 10, "raman_active": false, "kinetic_energy": "O 53%, La 24%, Zr 22%"}, {"frequency_cm-1": 226, "symmetry": "Bu (⊥ b)", "relative_intensity": 19, "raman_active": false, "kinetic_energy": "O 58%, La 22%, Zr 20%"}, {"frequency_cm-1": 255, "symmetry": "Ag", "relative_intensity": null, "raman_active": true, "kinetic_energy": "Zr 63%, O 32%"}, {"frequency_cm-1": 268, "symmetry": "Bg", "relative_intensity": null, "raman_active": true, "kinetic_energy": "O 44%, Zr 33%, La 24%"}, {"frequency_cm-1": 268, "symmetry": "Bu (⊥ b)", "relative_intensity": 41, "raman_active": false, "kinetic_energy": "O 72%"}, {"frequency_cm-1": 271, "symmetry": "Ag", "relative_intensity": null, "raman_active": true, "kinetic_energy": "O 75%, Zr 25%"}, {"frequency_cm-1": 291, "symmetry": "Bg", "relative_intensity": null, "raman_active": true, "kinetic_energy": "O 92%"}, {"frequency_cm-1": 316, "symmetry": "Au (∥ b)", "relative_intensity": 13, "raman_active": false, "kinetic_energy": "O 87%"}, {"frequency_cm-1": 321, "symmetry": "Ag", "relative_intensity": null, "raman_active": true, "kinetic_energy": "O 81%, Zr 17%"}, {"frequency_cm-1": 354, "symmetry": "Bg", "relative_intensity": null, "raman_active": true, "kinetic_energy": "O 97%"}, {"frequency_cm-1": 354, "symmetry": "Bu (⊥ b)", "relative_intensity": 55, "raman_active": false, "kinetic_energy": "O 92%"}, {"frequency_cm-1": 423, "symmetry": "Ag", "relative_intensity": null, "raman_active": true, "kinetic_energy": "O 85%"}, {"frequency_cm-1": 481, "symmetry": "Au (∥ b)", "relative_intensity": 40, "raman_active": false, "kinetic_energy": "O 88%"}, {"frequency_cm-1": 500, "symmetry": "Bu (⊥ b)", "relative_intensity": 100, "raman_active": false, "kinetic_energy": "O 77%, Zr 23%", "motion": "stretches Zr–O"}, {"frequency_cm-1": 551, "symmetry": "Ag", "relative_intensity": null, "raman_active": true, "kinetic_energy": "O 88%", "motion": "stretches Zr–O"}, {"frequency_cm-1": 559, "symmetry": "Bu (⊥ b)", "relative_intensity": 60, "raman_active": false, "kinetic_energy": "O 93%", "motion": "stretches Zr–O"}, {"frequency_cm-1": 570, "symmetry": "Au (∥ b)", "relative_intensity": 80, "raman_active": false, "kinetic_energy": "O 91%", "motion": "stretches Zr–O"}, {"frequency_cm-1": 578, "symmetry": "Bg", "relative_intensity": null, "raman_active": true, "kinetic_energy": "O 83%, Zr 17%", "motion": "stretches Zr–O"}, {"frequency_cm-1": 721, "symmetry": "Ag", "relative_intensity": null, "raman_active": true, "kinetic_energy": "O 98%", "motion": "stretches Zr–O"}, {"frequency_cm-1": 776, "symmetry": "Bu (⊥ b)", "relative_intensity": 26, "raman_active": false, "kinetic_energy": "O 99%", "motion": "stretches Zr–O"}]}, "ground_state": {"method": "r²SCAN", "program": "dft", "energy_above_hull_meV_per_atom": 156, "magnetic_order": "none"}, "notes_on_the_results": {"notes": ["The Born charges, as means over directions and each element's atoms, are 4.12 for La, 4.56 for Zr and −2.48 for O. A line's dipole needn't follow from the mean Born charges, since their principal values run from −5.48 to −0.94 for O.", "The remaining notes are on the crystal's structure and ground state.", "The crystal lies 156 meV per atom above another structure of this formula, a measured one (COD 2002248) in space group Fd-3m."]}, "run_times": {"this_property": ["r²SCAN DFPT Γ-point phonons, permittivity and Born charges with their ground state (11 atoms, 48 k-points, further k-points of its own for the field's response): 24 s on 16 vCPUs (AMD EPYC)."]}}